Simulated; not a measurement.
{"formula": "CuCoPu2O8", "space_group": "Cmmm", "property": "refractive index and optical absorption", "method": {"name": "r²SCAN+U by independent particles, moved to HSE06's gap, without excitons, local fields, phonons or spin–orbit coupling", "program": "dft", "known_error": "We have no test on magnets, and in our tests on 54 other crystals with direct gaps over 1.2 eV, it missed the refractive index measured below the gap by 3% on average."}, "notes": ["Spin–orbit coupling, which is left out, splits a partly filled f shell, and may change the gap and this spectrum markedly.", "The onsets share the error of HSE06's gap. We have no test on such magnets, and in our tests on four magnetic dioxides of actinides HSE06 missed the measured gap by 0.3 eV on average.", "The remaining notes are on the crystal's structure and ground state.", "r²SCAN binds monovalent Cu in oxides too weakly against divalent Cu and the metal, by about 0.1 eV for each Cu atom in our test against measurement. So it makes Cu₂O unstable against CuO and Cu, though the real one is stable.", "A partly filled 5f shell has several states in r²SCAN, and a calculation can end in one that is up to 0.1 eV per atom above the lowest, with another gap and another ranking of the magnetic orders.", "r²SCAN puts the filled 5f levels of plutonium too high and the empty ones too low, so the real gap may be much wider than r²SCAN's, as it was by 1.5 to 2 eV in our tests of three dioxides.", "r²SCAN+U can choose the wrong magnetic order, or give one to a crystal that really has none."], "caution": "Some of these results are doubtful; see the notes after them.", "structure": {"cell": {"a": 6.393, "b": 6.467, "c": 6.986}, "sites": [["Cu", "2a", 0, 0, 0], ["Co", "2d", 0, 0, 0.5], ["Pu", "4l", 0, 0.5, 0.25], ["O", "4g", 0.2947, 0, 0], ["O", "4h", 0.3001, 0, 0.5], ["O", "8n", 0, 0.2071, 0.2526]], "relaxed_in": "r²SCAN+U (U = 2.3 eV on Co)", "starting_structure": "a calculated one from the Alexandria database"}, "values": {"refractive_index_at_long_wavelengths": 2.84, "electronic_permittivity": 8.18, "refractive_index_at_589_nm": 2.9, "refractive_index_at_589_nm_by_polarisation": {"along a": 2.52, "along b": 3.25, "along c": 2.95}, "birefringence_at_long_wavelengths": 0.786, "birefringence_at_589_nm": 0.741, "abbe_number": null, "onset_of_direct_absorption_at_1_per_μm_eV": 1.91, "onset_above_band_gap_eV": 0.09, "onset_of_direct_absorption_at_10_per_μm_eV": 1.92, "direct_absorption_at_589_nm_per_μm": 38, "efficiency_of_an_ideal_solar_cell_0.5_μm_thick_by_direct_absorption_percent": 23.2}, "ground_state": {"method": "r²SCAN+U", "program": "dft", "energy_above_hull_meV_per_atom": 59, "magnetic_order": "antiferromagnetic"}, "notes_on_the_results": {"notes": ["Every transition is moved up by 1.21 eV, which makes the least direct gap 1.91 eV, as in HSE06. The band gap in HSE06 is 1.82 eV, and without phonons nothing is absorbed between the two.", "The transition across r²SCAN+U's least direct gap is weak: its Kane energy 2|p|²/m is 0.30 eV, as a mean over polarisations (0.00 along a, 0.00 along b and 0.90 along c). That is summed over the 2 transitions within about 0.03 eV of the lowest. No transition at that point up to 3.0 eV higher has a mean Kane energy of 1 eV. But absorption is strong just above that gap, so the transition across the least direct gap doesn't describe the edge.", "Some polarisation reaches 1 per μm at 1.91 eV, and at 2.21 eV all of them do, a spread of 0.30 eV. By axis, it is first reached at 1.91 eV along a, 2.21 eV along b and 1.91 eV along c.", "Up to 9 eV, the mean ε₂, smoothed by 0.1 eV, has peaks of 14 at 2.0 eV, 6.1 at 3.1 eV, 5.3 at 4.1 eV and 5.7 at 5.9 eV.", "Light of 589 nm lies above the direct gap, so the index there is the real part of a complex one, which we haven't tested and which can change fast with the wavelength. The mean index doesn't rise from 656 nm to 486, where it is 4.51 and 2.51, so it has no Abbe number.", "The mean indices, the absorption, its onsets and the efficiency are from n and k averaged over the three principal polarisations, whose permittivities are the eigenvalues of the complex tensor. The electronic permittivity is the mean of those eigenvalues in the static limit, and so needn't be the mean index squared. At 589 nm the three polarisations have indices of 2.51, 2.95 and 3.25, and coefficients 4πk/λ of 8.5, 104 and 0.58 per μm. Where the polarisations differ much, a real film or powder can be far from their mean, depending on its grains' size and orientation. Strong transitions at lower photon energies push at least one polarisation's ε₁ near or below zero there. Local fields and those transitions' lifetimes would move and weaken that resonance, so the values at this wavelength are only rough.", "Sunlight (AM1.5G) offers 19.1 mA/cm² above the band gap of 1.82 eV, of which a film 500 nm thick on a mirror, with no reflection at its front, absorbs 16.6 by direct transitions. With only the radiative loss of a perfect absorber with that gap, a film's efficiency would be 23.2%. That is as uncertain as the absorption near the edge.", "The shift exceeds the gap that it corrects, so the strength of the absorption near the edge is uncertain. Where that absorption is strong, the index is uncertain too, even at long wavelengths. In a magnet one shift for all transitions is crude, and those within an ion's own shell, which colour many such crystals, are missing. Its magnetic order, with its orbitals, has less symmetry than the given structure, and so adds to any difference between polarisations. Domains, or warmth, would average that part out. With Pu, spin–orbit coupling could lower the edge by anything from almost nothing to about 1.2 eV, and no value from this spectrum is corrected for that. If p, d or f levels of Pu form a band edge, spin–orbit coupling mixes them, which can brighten a weak or forbidden transition, though not one that parity forbids, and can shrink the spread between polarisations. r²SCAN+U misplaces the f levels of Pu, so the transitions from or to them are unreliable.", "The order of its spins splits polarisations that the given structure makes alike, so the spread of the onsets is unsure, and the birefringence may owe something to that order.", "The remaining notes are on the crystal's structure and ground state.", "One compound that might be among its lowest competing phases, Cu₅Co₁₉O₃₂ (structure by analogy, space group R3m, with 56 atoms in its primitive cell), went uncalculated, so the energy above the hull may be too low.", "The ground state's moments on plutonium are the spins alone, without the orbital moments that spin–orbit coupling brings. The real moments on plutonium, and their order, may be quite different, or they may vanish.", "In its magnetic order, a distortion strains the crystal by up to 0.9% and shifts atoms by up to 0.08 Å, which is averaged out in the structure that is given."]}, "run_times": {"this_property": ["HSE06 single point with band energies, 2 runs (24 atoms, 36 k-points, bands at 8 k-points, spin-polarised): 13 to 18 min each on 16 vCPUs (Intel Xeon).", "PBEsol+U single point, 2 runs (24 atoms, 12 k-points, spin-polarised): 37 to 38 s each on 4 vCPUs (Intel Xeon).", "PBEsol+U search for the lowest filling of the orbitals (24 atoms, 12 k-points, spin-polarised, light settings): 7.3 min on 4 vCPUs (Intel Xeon).", "r²SCAN+U single point with independent-particle optics, 2 runs (24 atoms, 320 k-points, spin-polarised): 3.5 min (1 k-point for the optics, 89 empty bands) and 4.5 h (124 empty bands, k·p interpolation between the k-points) on 16 vCPUs (Intel Xeon).", "Together these used 82 vCPU-hours."]}}